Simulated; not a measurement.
{"material": "Im-3m Nb(110) on Pm-3n W(110)", "family": "joints between two conductors", "design": {"substrate": "W Pm-3n", "film": "Nb", "fit": 1}, "method": "One abrupt interface between two stoichiometric slabs in vacuum, at 0 K, with the film strained to the substrate. Indices are on the axes of each space group's standard setting. Each crystal was relaxed beforehand in r²SCAN+rVV10 in VASP. The learned potential PET-MAD ranked its faces and endings, and with D3 chose the arrangement, and but for magnetic metals and some other magnets set the film's thinning and inner displacements and each slab's far face, which DFT holds as they are. r²SCAN+rVV10 in our DFT code (PAW, 480 eV, dipole correction) relaxed up to 6 Å on each side of the interface, and the same atoms of each slab alone, for up to three pairs of endings. The values are those of the pair with the highest work of separation less the cost of its two cuts, which is the potential's less what the bare slabs gain in DFT.", "check_against_measurements": {"summary": "The works were compared with published values for 30 pairs. The 6 pairs of solid elements, whose values rest on estimated surface energies, were 0.27 J/m² off (root mean square), but the 24 of a metal on a carbide, nitride or boride, mostly measured as liquid drops and then raised by 28% (the median by which the solid metals' calculated surface energies exceed their liquids' measured surface tensions), were 1.3 J/m² too high on average, and their differences hardly beat predicting none (1.15 against 1.26 J/m²). The work functions of 41 faces, nearly all of elements, were 0.31 eV off, and 0.11 eV too low on average. Works between other compounds, and the distance, are unchecked. About a fifth of the library was added after this comparison: most of its magnets, ordered alloys and semimetals, every crystal of over 24 atoms, and those with Pr, Nd or a noble gas.", "properties": {"work of separation": {"bar": "missed, with an error in a change of 1.18 J/m², against a bar of 0.45 and 1.44 for predicting no change", "least_change_taken_as_resolved": "1.45 J/m²"}, "contact potential": {"bar": "missed, with an error in a change of 0.41 eV, against a bar of 0.30 and 0.82 for predicting no change", "least_change_taken_as_resolved": "0.45 eV"}}}, "warnings": ["Nothing tests how far the two crystals would react in time, or whether this interface could be grown. Other faces, endings or oxygen contents can give very different values."], "caution": "Some of these results are doubtful; see the notes after them.", "substrate": {"formula": "W", "space_group": "Pm-3n", "lattice_lengths_A": [5.037, 5.037, 5.037], "face": "(110)", "cells_in_the_ending": 1, "outer_planes_before_relaxing": "W, W₂ at 0.9 Å, W₂ at 1.8 Å, W₂ at 2.7 Å (the cut goes through a plane of W₂, and leaves it partly filled, with W)", "bare_work_function_eV": 4.15}, "film": {"formula": "Nb", "space_group": "Im-3m", "lattice_lengths_A": [3.294, 3.294, 3.294], "face": "(110)", "cells_in_the_ending": 1, "outer_planes_before_relaxing": "Nb, Nb at 2.3 Å", "note": "The lattice lengths are the unstrained crystal's, and the bare levels the strained film's.", "bare_work_function_eV": 4.64}, "fit": "9 cells of Nb(110) on 2 of W(110), with [1-1-1] along [1-11], in 71.8 Å² and 109 atoms; the film is strained by +1.9% and +1.9% in the plane and −3.0% along its normal", "values": {"work_of_separation_J_per_m2": 5.41, "shortest_distance_across_A": 2.59, "contact_potential_eV": 0.49}, "standard_errors": {}, "definitions": {"work_of_separation_J_per_m2": "The energy to part the interface into two relaxed slabs, with the film still strained.", "shortest_distance_across_A": "The shortest distance between an atom of the substrate and one of the film.", "contact_potential_eV": "The film's work function less the substrate's, on the bare faces that join."}, "search": ["the learned potential PET-MAD, with D3's dispersion, relaxed 32 placings of 2 pairs of endings, and has a work of separation of 5.64 J/m² for this one", "W ends, before relaxing and in one cell of its face, in W, W₂ at 0.9 Å, W₂ at 1.8 Å, W₂ at 2.7 Å (the cut goes through a plane of W₂, and leaves it partly filled, with W)"], "other_endings": ["in the same DFT with W ending in W₂, W₂ at 0.9 Å, W₂ at 1.8 Å, W₂ at 2.7 Å, which ranks 0.41 J/m² behind: contact potential −0.15 eV and work of separation 4.84 J/m², with a bare work function of 4.79 eV for W and Nb–W nearest across (its joined cell's furthest atom, of Nb, moved 0.55 Å)"], "bonding": "shortest distance across 2.59 Å (Nb–W, the film's atom first); contacts within 1.17 times their covalent radii and 0.7 Å of both atoms' shortest: Nb–W 54.3 per nm² at 2.59–3.27 Å", "structure": {"cell_A": [[5.037, 7.123, 0.0], [-5.037, 7.123, 0.0], [0.0, 0.0, 38.4]], "symbols": "W W W W W W W W W W W W W W W W W W W W W W W W W W W W W W W W W W W W W W W W W W W W W W W W W W W W W W W W W W W W W W W W Nb Nb Nb Nb Nb Nb Nb Nb Nb Nb Nb Nb Nb Nb Nb Nb Nb Nb Nb Nb Nb Nb Nb Nb Nb Nb Nb Nb Nb Nb Nb Nb Nb Nb Nb Nb Nb Nb Nb Nb Nb Nb Nb Nb Nb", "substrate_atoms": 64, "positions_from_the_learned_potential_A": [[0.01, 14.07, 7.1], [2.53, 6.5, 7.78], [0.01, 4.25, 7.97], [-3.77, 8.88, 8.8], [-1.25, 8.88, 8.8], [2.52, 4.45, 9.39], [0.0, 6.2, 9.51], [0.0, 3.55, 10.48], [-2.52, 7.1, 10.45], [-2.52, 9.83, 11.33], [-0.0, 0.86, 11.35], [1.26, 5.33, 12.19], [-1.26, 12.46, 12.2], [-2.52, 8.01, 13.1], [0.0, 2.67, 13.1], [0.0, 0.0, 13.99], [2.52, 3.56, 13.99], [2.52, 6.23, 14.88], [0.0, 4.45, 14.88], [-3.78, 8.89, 15.77], [-1.26, 8.91, 15.77], [2.52, 4.44, 16.65], [-0.0, 6.24, 16.65], [-0.0, 3.57, 17.53], [-2.52, 7.12, 17.55], [-2.52, 9.78, 18.41], [-0.01, 0.87, 18.46], [1.26, 5.33, 19.31], [-1.24, 12.43, 19.36], [-2.64, 7.99, 20.2], [-0.01, 2.81, 20.1], [-2.49, 10.63, 21.07], [0.01, 6.94, 7.1], [-2.51, 6.5, 7.78], [0.01, 11.38, 7.97], [1.27, 8.88, 8.8], [3.78, 8.88, 8.8], [-2.52, 4.45, 9.39], [0.0, 13.32, 9.51], [0.0, 10.67, 10.48], [2.52, 7.1, 10.45], [2.52, 9.83, 11.33], [-0.0, 7.99, 11.35], [1.26, 12.46, 12.19], [-1.26, 5.33, 12.2], [2.52, 8.01, 13.1], [0.0, 9.79, 13.1], [0.0, 7.12, 13.99], [-2.52, 3.56, 13.99], [-2.52, 6.23, 14.88], [0.0, 11.58, 14.88], [1.26, 8.91, 15.77], [3.78, 8.9, 15.77], [-2.52, 4.46, 16.66], [0.0, 13.35, 16.67], [0.01, 10.69, 17.55], [2.52, 7.11, 17.54], [2.53, 9.81, 18.45], [-0.0, 8.03, 18.41], [1.25, 12.47, 19.36], [-1.28, 5.36, 19.35], [2.53, 7.91, 20.11], [0.1, 9.83, 20.19], [-2.35, 3.57, 21.21], [0.31, 11.19, 31.3], [-0.25, 12.78, 29.13], [0.31, 11.2, 26.84], [-0.22, 12.92, 24.43], [0.15, 11.45, 22.17], [-3.04, 6.44, 31.3], [-3.61, 8.03, 29.13], [-3.05, 6.45, 26.84], [-3.45, 7.89, 24.67], [-2.69, 6.25, 22.16], [4.23, 7.23, 31.3], [3.67, 8.82, 29.13], [4.23, 7.24, 26.84], [3.71, 8.78, 24.55], [4.87, 7.14, 21.33], [-1.36, 8.82, 31.3], [-1.93, 10.4, 29.13], [-1.37, 8.82, 26.84], [-2.06, 10.68, 24.4], [-1.31, 8.89, 22.68], [0.87, 2.48, 31.3], [0.31, 4.07, 29.13], [0.87, 2.49, 26.84], [0.29, 4.03, 24.77], [0.73, 2.17, 22.63], [-1.92, 3.28, 31.3], [-2.49, 4.86, 29.13], [-1.93, 3.28, 26.84], [-2.47, 4.67, 24.36], [0.03, 4.78, 22.16], [2.55, 4.86, 31.3], [1.99, 6.45, 29.13], [2.55, 4.86, 26.84], [1.97, 6.53, 24.68], [2.55, 5.89, 22.1], [-0.25, 5.65, 31.3], [-0.81, 7.24, 29.13], [-0.25, 5.66, 26.84], [-0.71, 7.04, 24.48], [-0.03, 7.15, 21.13], [1.43, 8.03, 31.3], [0.87, 9.61, 29.13], [1.43, 8.03, 26.84], [0.72, 9.75, 24.74], [1.74, 8.65, 22.62]], "relaxed_positions_A": [[0.01, 14.07, 7.1], [2.53, 6.5, 7.78], [0.01, 4.25, 7.97], [-3.77, 8.88, 8.8], [-1.25, 8.88, 8.8], [2.52, 4.45, 9.39], [0.0, 6.2, 9.51], [0.0, 3.55, 10.48], [-2.52, 7.1, 10.45], [-2.52, 9.83, 11.33], [-0.0, 0.86, 11.35], [1.26, 5.33, 12.19], [-1.26, 12.46, 12.2], [-2.52, 8.01, 13.1], [0.0, 2.67, 13.1], [0.0, 0.0, 13.99], [2.52, 3.56, 13.99], [2.52, 6.23, 14.88], [0.0, 4.45, 14.88], [-3.78, 8.9, 15.77], [-1.26, 8.91, 15.76], [2.52, 4.45, 16.65], [-0.01, 6.23, 16.65], [0.0, 3.56, 17.53], [-2.53, 7.12, 17.55], [-2.51, 9.79, 18.42], [-0.01, 0.87, 18.45], [1.26, 5.34, 19.32], [-1.24, 12.45, 19.36], [-2.61, 8.02, 20.22], [0.0, 2.78, 20.11], [-2.5, 10.64, 21.08], [0.01, 6.94, 7.1], [-2.51, 6.5, 7.78], [0.01, 11.38, 7.97], [1.27, 8.88, 8.8], [3.78, 8.88, 8.8], [-2.52, 4.45, 9.39], [0.0, 13.32, 9.51], [0.0, 10.67, 10.48], [2.52, 7.1, 10.45], [2.52, 9.83, 11.33], [-0.0, 7.99, 11.35], [1.26, 12.46, 12.19], [-1.26, 5.33, 12.2], [2.52, 8.01, 13.1], [0.0, 9.79, 13.1], [0.0, 7.12, 13.99], [-2.52, 3.56, 13.99], [-2.52, 6.23, 14.88], [0.0, 11.58, 14.88], [1.26, 8.91, 15.77], [3.77, 8.9, 15.77], [-2.51, 4.46, 16.66], [-0.01, 13.35, 16.67], [0.01, 10.69, 17.55], [2.52, 7.12, 17.53], [2.52, 9.81, 18.44], [0.0, 8.02, 18.42], [1.25, 12.47, 19.37], [-1.28, 5.35, 19.34], [2.51, 7.93, 20.14], [0.08, 9.8, 20.21], [-2.36, 3.58, 21.16], [0.33, 11.2, 31.32], [-0.24, 12.78, 29.15], [0.32, 11.2, 26.86], [-0.21, 12.93, 24.44], [0.13, 11.5, 22.17], [-3.03, 6.45, 31.32], [-3.59, 8.04, 29.15], [-3.04, 6.45, 26.86], [-3.43, 7.89, 24.71], [-2.65, 6.23, 22.17], [4.24, 7.24, 31.32], [3.68, 8.83, 29.15], [4.24, 7.25, 26.86], [3.71, 8.77, 24.64], [4.9, 7.14, 21.31], [-1.35, 8.82, 31.32], [-1.91, 10.41, 29.15], [-1.36, 8.83, 26.86], [-2.05, 10.7, 24.47], [-1.31, 8.92, 22.74], [0.89, 2.49, 31.32], [0.32, 4.08, 29.15], [0.88, 2.5, 26.86], [0.28, 4.02, 24.78], [0.71, 2.15, 22.68], [-1.91, 3.28, 31.32], [-2.47, 4.87, 29.15], [-1.92, 3.29, 26.86], [-2.46, 4.69, 24.4], [0.0, 4.78, 22.16], [2.57, 4.87, 31.32], [2.0, 6.45, 29.15], [2.56, 4.87, 26.86], [1.98, 6.56, 24.69], [2.54, 5.91, 22.12], [-0.23, 5.66, 31.32], [-0.8, 7.24, 29.15], [-0.24, 5.66, 26.86], [-0.68, 7.04, 24.5], [-0.03, 7.16, 21.15], [1.45, 8.03, 31.32], [0.88, 9.62, 29.15], [1.44, 8.04, 26.86], [0.71, 9.77, 24.78], [1.76, 8.71, 22.65]], "largest_force_eV_per_A": 0.041}, "notes_on_the_results": {"warnings": ["The joined cell has rearranged, moving an atom of Nb in Nb by 2.4 Å, and another search could end elsewhere."]}, "run_times": ["structure search with the learned potential PET-MAD and D3 (109 atoms): 177 s on 16 vCPUs (Intel Xeon).", "r²SCAN+rVV10 relaxation of a slab in our DFT code, 5 runs (45 to 109 atoms): 27 to 252 s each on 16 vCPUs (AMD EPYC).", "r²SCAN+rVV10 single point of a slab in our DFT code, 5 runs (45 to 109 atoms): 29 to 431 s each on 16 vCPUs (AMD EPYC, Intel Xeon)."]}